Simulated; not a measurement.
{"series": "Binding of C₃H₂O₄²⁻, to give Cr(III) with n × malonate, at a net charge of +3 − 2n", "what_changes": "the number of ligands, n", "about": "These values are gathered from the members' own records, and the series may have further members that aren't given here. A pair of members is compared in the methods that have both. The methods disagree on it if two put it in opposite orders, each by more than any stated margin, and it's otherwise too close to tell if one is within that margin. Signs are counted likewise. A percentage is null where the mean size is within the margin. Agreement between methods doesn't show that they're right.", "quantities": [{"quantity": "log₁₀ K of binding, with 12 outer waters", "methods_and_checks": ["Single points in def2-TZVPD and SMD water, with any CCSD(T) in a local approximation (DLPNO) and near its basis limit, on B3LYP-D4's structures and vibrations of the lowest forms that a learned potential proposed, at 25 °C. Any CCSD(T) has ωB97M-V's outer waters. All methods share their arrangements, which scatter by about 6 kJ/mol a solute, so small differences between members may be chance. Against 553 binding constants that were measured, or follow from measured constants, ωB97M-V's values with 12 outer waters were 2.5 powers of ten off on average (50% of their mean size), with a mean error of +1.8. The other methods' average misses were: PBE0-D3(BJ) 3.3, r²SCAN-D4 2.9, CCSD(T) 2.5 (on 131). Between like-charged cases that differ only in the ion or the ligand, the 2741 changes were off by 67% of their measured mean size, and 92% of the 1754 of a power of ten or more had the right sign. Within one oxidation state, the 2708 changes were off by 67% of their measured mean size, and 92% of the 1736 of a power of ten or more had the right sign. The check of ωB97M-V, whose marks were 2 powers of ten, 50% and 85%, was missed."], "members": [{"member": "n = 1", "note": "[Cr(H₂O)₆]³⁺ + C₃H₂O₄²⁻ ⇌ [Cr(C₃H₂O₄)(H₂O)₄]⁺ + 2 H₂O.", "ωB97M-V": 13.6, "PBE0-D3(BJ)": 15.3, "r²SCAN-D4": 14.9}, {"member": "n = 2", "note": "[Cr(C₃H₂O₄)(H₂O)₄]⁺ + C₃H₂O₄²⁻ ⇌ [Cr(C₃H₂O₄)₂(H₂O)₂]⁻ + 2 H₂O.", "ωB97M-V": 6.2, "PBE0-D3(BJ)": 6.2, "r²SCAN-D4": 5.3}], "agreement": {"margin": 0.5, "all methods": {"on_each_member's_sign": {"agree": 2, "disagree": 0}, "on_each_pair's_order": {"agree": 1, "disagree": 0}}, "PBE0-D3(BJ) against ωB97M-V": {"on_each_member's_sign": {"agree": 2, "disagree": 0}, "on_each_pair's_order": {"agree": 1, "disagree": 0}, "mean_difference": 0.85, "mean_absolute_difference_as_percent_of_the_mean_size": 8.6, "mean_absolute_difference_in_changes_between_members_as_percent_of_their_mean_size": 23.0}, "r²SCAN-D4 against ωB97M-V": {"on_each_member's_sign": {"agree": 2, "disagree": 0}, "on_each_pair's_order": {"agree": 1, "disagree": 0}, "mean_difference": 0.2, "mean_absolute_difference_as_percent_of_the_mean_size": 11.1, "mean_absolute_difference_in_changes_between_members_as_percent_of_their_mean_size": 29.7}}}, {"quantity": "log₁₀ K of binding, with no outer waters", "methods_and_checks": ["Single points in def2-TZVPD and SMD water, with any CCSD(T) in a local approximation (DLPNO) and near its basis limit, on B3LYP-D4's structures and vibrations of the lowest forms that a learned potential proposed, at 25 °C. Each species' form was chosen by ωB97M-V, allowing for outer waters, and so needn't be its lowest without them, or in another method. Against 553 binding constants that were measured, or follow from measured constants, ωB97M-V's values with no outer waters were 9.3 powers of ten off on average (185% of their mean size), with a mean error of +9.3. The other methods' average misses were: PBE0-D3(BJ) 10.0, r²SCAN-D4 10.1, LC-ωPBE-D3(BJ) 10.4, CCSD(T) 9.1 (on 188). Between like-charged cases that differ only in the ion or the ligand, the 2741 changes were off by 121% of their measured mean size, and 93% of the 1754 of a power of ten or more had the right sign. Within one oxidation state, the 2708 changes were off by 120% of their measured mean size, and 93% of the 1736 of a power of ten or more had the right sign. The check of ωB97M-V, whose marks were 2 powers of ten, 50% and 85%, was missed."], "members": [{"member": "n = 1", "note": "[Cr(H₂O)₆]³⁺ + C₃H₂O₄²⁻ ⇌ [Cr(C₃H₂O₄)(H₂O)₄]⁺ + 2 H₂O.", "ωB97M-V": 27.4, "PBE0-D3(BJ)": 28.3, "r²SCAN-D4": 28.9, "LC-ωPBE-D3(BJ)": 28.0}, {"member": "n = 2", "note": "[Cr(C₃H₂O₄)(H₂O)₄]⁺ + C₃H₂O₄²⁻ ⇌ [Cr(C₃H₂O₄)₂(H₂O)₂]⁻ + 2 H₂O.", "ωB97M-V": 20.3, "PBE0-D3(BJ)": 20.6, "r²SCAN-D4": 21.1, "LC-ωPBE-D3(BJ)": 20.8}], "agreement": {"margin": 0.5, "all methods": {"on_each_member's_sign": {"agree": 2, "disagree": 0}, "on_each_pair's_order": {"agree": 1, "disagree": 0}}, "PBE0-D3(BJ) against ωB97M-V": {"on_each_member's_sign": {"agree": 2, "disagree": 0}, "on_each_pair's_order": {"agree": 1, "disagree": 0}, "mean_difference": 0.6, "mean_absolute_difference_as_percent_of_the_mean_size": 2.5, "mean_absolute_difference_in_changes_between_members_as_percent_of_their_mean_size": 8.5}, "r²SCAN-D4 against ωB97M-V": {"on_each_member's_sign": {"agree": 2, "disagree": 0}, "on_each_pair's_order": {"agree": 1, "disagree": 0}, "mean_difference": 1.15, "mean_absolute_difference_as_percent_of_the_mean_size": 4.8, "mean_absolute_difference_in_changes_between_members_as_percent_of_their_mean_size": 9.9}, "LC-ωPBE-D3(BJ) against ωB97M-V": {"on_each_member's_sign": {"agree": 2, "disagree": 0}, "on_each_pair's_order": {"agree": 1, "disagree": 0}, "mean_difference": 0.55, "mean_absolute_difference_as_percent_of_the_mean_size": 2.3, "mean_absolute_difference_in_changes_between_members_as_percent_of_their_mean_size": 1.4}}}, {"quantity": "the product's shortest bond from the centre to that ligand, in Å", "methods_and_checks": ["B3LYP-D4 in C-PCM water, with no outer waters. Each species' form was chosen by ωB97M-V, allowing for outer waters, and so needn't be its lowest without them, or in another method."], "members": [{"member": "n = 1", "note": "In [Cr(C₃H₂O₄)(H₂O)₄]⁺.", "B3LYP-D4": 1.906}, {"member": "n = 2", "note": "In [Cr(C₃H₂O₄)₂(H₂O)₂]⁻.", "B3LYP-D4": 1.936}]}]}